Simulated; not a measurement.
{"formula": "C9H6BrClS", "space_group": "P2_1/c", "property": "orbital make-up of the electronic states", "method": {"name": "r²SCAN+rVV10, with Löwdin's projections of the states", "program": "our DFT code", "known_error": "In our tests on 61 crystals, our DFT code and VASP agreed within 0.05 eV on a centre and 1 point on a share nine times in ten, but another choice of orbitals often changes a share by 10 to 60% of itself, and typically moves a centre by 0.1 eV, or by 0.3 for an early metal's d and 0.7 for a metal's p."}, "notes": ["Our DFT code projects the states on free atoms' orbitals, made orthogonal by Löwdin's method, and our own script averages over energy, so counts and shares are approximate.", "A shell's centre is the mean energy of the middle 80% of its filled states, over all its element's atoms, and its marks are the means around their 10% and 90% points. Its count includes its share of the bonds, so a formally empty shell has one too.", "Energies are from the valence-band top, and states are counted down to −12 eV, or −17 for C 2p, S 3p, Br 4p and Cl 3p. A shell may have gaps between its marks, so its centre is a mean and needn't be a level. Weight in a distant band can pull a mark far out, and the centre too.", "The shares of the highest filled and the lowest empty state are means over any states that are degenerate with them. Those within 0.3 eV can differ, since a flatter band nearby can outweigh that state.", "The rest of the states lies in shells that aren't named, such as most elements' outer s, or in no orbital, as between the atoms.", "These states are calculated without spin–orbit coupling, which would split Br 4p.", "The remaining notes are on the crystal's structure and ground state.", "In a crystal of molecules, the gap in r²SCAN+rVV10 was typically 35 to 45% narrower than by G₀W₀ in our tests."], "structure": {"cell": {"a": 7.187, "b": 13.255, "c": 9.301, "beta": 97.03}, "sites": [["C", "4e", 0.0241, 0.1865, 0.0185], ["C", "4e", 0.0309, 0.5283, 0.1846], ["C", "4e", 0.0471, 0.1111, 0.9112], ["C", "4e", 0.1229, 0.5906, 0.6772], ["C", "4e", 0.1314, 0.5218, 0.7911], ["C", "4e", 0.1572, 0.7193, 0.4901], ["C", "4e", 0.1767, 0.2235, 0.1246], ["C", "4e", 0.1985, 0.5083, 0.2732], ["C", "4e", 0.2107, 0.0602, 0.8858], ["H", "4e", 0.0285, 0.5827, 0.0977], ["H", "4e", 0.1296, 0.2298, 0.709], ["H", "4e", 0.2136, 0.7259, 0.921], ["H", "4e", 0.2615, 0.5071, 0.8599], ["H", "4e", 0.2695, 0.1643, 0.1715], ["H", "4e", 0.3432, 0.0744, 0.9514], ["S", "4e", 0.3053, 0.6618, 0.6244], ["Br", "4e", 0.3516, 0.1861, 0.53], ["Cl", "4e", 0.3994, 0.572, 0.2374]], "relaxed_in": "r²SCAN+rVV10", "starting_structure": "a measured one from the Crystallography Open Database"}, "values": {"filled_shells": {"C 2p": {"electrons_per_atom": 3.1, "centre_eV": null, "lower_mark_eV": null, "upper_mark_eV": -1.2}, "H 1s": {"electrons_per_atom": 0.7, "centre_eV": -6.29, "lower_mark_eV": -10.6, "upper_mark_eV": -3.5}, "S 3p": {"electrons_per_atom": 3.9, "centre_eV": -3.58, "lower_mark_eV": null, "upper_mark_eV": -0.3}, "Br 4p": {"electrons_per_atom": 5.2, "centre_eV": -2.07, "lower_mark_eV": -5.0, "upper_mark_eV": -1.3}, "Cl 3p": {"electrons_per_atom": 5.1, "centre_eV": -3.39, "lower_mark_eV": -6.8, "upper_mark_eV": -1.7}}, "shares_within_0.3_eV_of_the_valence_band_top_percent": {"C 2p": 61, "S 3p": 27, "Br 4p": 6, "Cl 3p": 5, "H 1s": 1, "the rest": 1}, "shares_within_0.3_eV_of_the_conduction_band_bottom_percent": {"C 2p": 71, "Br 4p": 11, "S 3p": 7, "H 1s": 1, "Cl 3p": 1, "the rest": 9}, "shares_of_the_highest_filled_state_percent": {"C 2p": 66, "S 3p": 25, "Br 4p": 5, "Cl 3p": 2, "H 1s": 1, "the rest": 1}, "shares_of_the_lowest_empty_state_percent": {"C 2p": 74, "Br 4p": 10, "S 3p": 3, "Cl 3p": 1, "H 1s": 1, "the rest": 10}}, "ground_state": {"method": "r²SCAN+rVV10", "program": "our DFT code", "energy_above_hull_meV_per_atom": 159, "magnetic_order": "none"}, "notes_on_the_results": {"notes": ["Part of C 2p lies far down, among the s bands, which pull its lower mark down to −12.1 eV, and can pull its centre too, which comes out at −5.62 eV, so neither is given as a value.", "Part of S 3p lies far down, among the s bands, which pull its lower mark down to −8.4 eV, so that isn't given as a value.", "The remaining notes are on the crystal's structure and ground state.", "Its volume ends 6% smaller than in the measured structure from which it began. The calculation leaves out thermal and zero-point expansion."]}, "run_times": {"this_property": ["Our DFT code, r²SCAN+rVV10 single point with density of states (72 atoms, 36 k-points, 240-point k-mesh for the density of states): 7.9 min on 16 vCPUs (Intel Xeon)."]}}